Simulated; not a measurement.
{"formula": "Rb2BaPb2S4", "space_group": "C2/m", "property": "spin–orbit splittings at the band edges", "method": {"name": "r²SCAN with spin–orbit coupling", "program": "dft", "known_error": "In our tests on 11 semiconductors with no atom heavier than tellurium, r²SCAN's split-off energies were typically 5% under the measured ones (in Carrier and Wei, arXiv:cond-mat/0403409), while its gaps are usually too narrow, and its spin splittings have had only one test against measurement (Sakano et al., arXiv:1205.3005)."}, "notes": ["The bands, and so the gap, were made self-consistent with spin–orbit coupling, with no atom moved.", "The crystal has an inversion, which with time reversal keeps every level twofold, so no band's spins are split.", "Coordinates of k are in the reciprocal axes of the conventional cell.", "The remaining notes are on the crystal's structure and ground state.", "With spin–orbit coupling a gap in r²SCAN+rVV10 is usually too narrow, so it needn't be nearer the real one than the gap without."], "caution": "The crystal's structure or ground state is in some doubt; see the notes after the results.", "structure": {"cell": {"a": 18.451, "b": 4.222, "c": 8.503, "beta": 118.49}, "sites": [["Rb", "4i", 0.1138, 0, 0.5411], ["Ba", "2a", 0, 0, 0], ["Pb", "4i", 0.3093, 0, 0.9513], ["S", "4i", 0.1893, 0, 0.2515], ["S", "4i", 0.4585, 0, 0.2215]], "relaxed_in": "r²SCAN+rVV10", "starting_structure": "a calculated one from the Alexandria database"}, "values": {"r²SCAN_gap_without_the_coupling_eV": 1.56, "r²SCAN_gap_with_the_coupling_eV": 1.41, "valence_top_at": "near k = (0.02, 0.08, 0)", "conduction_bottom_at": "Γ", "valence_spin_splitting_meV": 0, "valence_spin_splitting_coefficient_α_eV_Å": 0, "conduction_spin_splitting_meV": 0, "conduction_spin_splitting_coefficient_α_eV_Å": 0}, "ground_state": {"method": "r²SCAN+rVV10", "program": "dft", "energy_above_hull_meV_per_atom": 45, "magnetic_order": "none"}, "notes_on_the_results": {"notes": ["Without the coupling, neither edge is a threefold level that lies clear of the other bands, so no split-off energy is given.", "The remaining notes are on the crystal's structure and ground state.", "Spin–orbit coupling narrows the gap in r²SCAN+rVV10 little, if at all. In our tests on such compounds of Pb, Bi or Po, that gap was typically 20 to 30% narrower than HSE06's, which may itself be too wide."]}, "run_times": {"this_property": ["r²SCAN single point, 2 runs (9 atoms): 9 s (36 k-points) and 12 s (135 k-points) on 4 vCPUs (Intel Xeon).", "r²SCAN single point with band energies (9 atoms, 36 k-points, bands at 85 k-points): 6 s on 16 vCPUs (Intel Xeon).", "r²SCAN single point with band energies, 3 runs (9 atoms, 36 k-points): from 8 s (bands at 6 k-points) to 14 s (bands at 15 k-points) on 4 vCPUs (Intel Xeon), summing to 32 s.", "r²SCAN+SOC single point with band energies (9 atoms, 36 k-points, with a search for the band edges over many further k-points): 26 s on 16 vCPUs (Intel Xeon).", "Together these used 12 vCPU-minutes."]}}